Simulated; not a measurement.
{"formula": "Y6SnSi2Te3", "space_group": "C2/m", "property": "relaxed structure and formation energy", "method": {"name": "r²SCAN+rVV10", "program": "dft"}, "notes": ["A learned potential took the relaxation's first steps, and DFT finished it. No distortion of lower symmetry was looked for, except any that an order of spins or orbitals brings, so the crystal may be unstable against one.", "The values with spin–orbit coupling rest on a further run, with no atom moved. All the others leave it out.", "The hull is built from a list of measured and predicted phases of these elements, in the same method. Most of those were relaxed by a learned potential and then loosely by DFT, which in a few left the potential's cell as it was.", "In our tests the cohesive energies of 22 transition metals missed by 0.4 eV per atom on average, and a compound carries its elements' errors in proportion.", "The states at the Fermi level are averaged over about 0.1 eV.", "A label such as Y1 counts that element's sites, in the structure's order.", "Our list of phases has no other structure of this formula, so none was compared."], "structure": {"cell": {"a": 18.833, "b": 4.255, "c": 8.687, "beta": 104.2}, "sites": [["Y", "4i", 0.166, 0, 0.1073], ["Y", "4i", 0.1746, 0, 0.5664], ["Y", "4i", 0.4907, 0, 0.7515], ["Sn", "2a", 0, 0, 0], ["Si", "4i", 0.3323, 0, 0.6642], ["Te", "2c", 0, 0, 0.5], ["Te", "4i", 0.3353, 0, 0.1674]], "relaxed_in": "r²SCAN+rVV10", "before_relaxation": {"source": "a calculated one from the Alexandria database", "space_group": "C2/m", "cell": {"a": 18.886, "b": 4.263, "c": 8.724, "beta": 104.17}, "sites": [["Y", "4i", 0.1669, 0, 0.1087], ["Y", "4i", 0.1747, 0, 0.5661], ["Y", "4i", 0.49, 0, 0.7495], ["Sn", "2a", 0, 0, 0], ["Si", "4i", 0.3322, 0, 0.6641], ["Te", "2c", 0, 0, 0.5], ["Te", "4i", 0.3359, 0, 0.1674]]}}, "values": {"formation_energy_eV_per_atom": -1.296, "energy_above_hull_meV_per_atom": 25, "cohesive_energy_eV_per_atom": 5.19, "band_gap_eV": 0.0, "states_at_fermi_level_per_eV_per_atom": 0.14, "unenhanced_sommerfeld_coefficient_mJ_per_K2_per_mol_of_atoms": 0.34, "density_g_per_cm3": 5.37, "volume_Å3_per_atom": 28.12, "magnetic_order": "none", "formation_energy_with_spin_orbit_eV_per_atom": -1.294, "band_gap_with_spin_orbit_eV": 0.0, "states_at_fermi_level_with_spin_orbit_per_eV_per_atom": 0.15, "dimensions_of_bonding": 3, "is_polar": false, "nearest_neighbours_Å": {"Y–Si": 2.88, "Y–Sn": 3.01, "Y–Te": 3.09}, "neighbours": {"Y1": "2 Si at 2.90 Å, 1 Sn at 3.03 Å and 3 Te (1 at 3.10 and 2 at 3.19 Å)", "Y2": "3 Si (1 at 2.88 and 2 at 2.90 Å) and 3 Te (2 at 3.18 and 1 at 3.20 Å)", "Y3": "1 Si at 2.89 Å, 2 Sn at 3.01 Å and 3 Te (2 at 3.09 and 1 at 3.18 Å)", "Sn": "6 Y (4 at 3.01 and 2 at 3.03 Å) [octahedron, angles 85 to 95°]", "Si": "6 Y (1 at 2.88, 1 at 2.89 and 4 at 2.90 Å) [octahedron, angles 86 to 94°]", "Te1": "6 Y (4 at 3.09 and 2 at 3.20 Å) [TeY₆ octahedron, angles 84 to 96°]", "Te2": "6 Y (1 at 3.10, 3 at 3.18 and 2 at 3.19 Å) [TeY₆ octahedron, angles 83 to 96°]"}, "shortest_distances_of_other_pairs_Å": {"Y–Y": 3.94}, "lowest_mixture_of_other_formulas": [{"formula": "Y3SiTe2", "space_group": "Fddd", "share_of_atoms": 0.75, "formation_energy_eV_per_atom": -1.46, "structure_is_by_analogy": true}, {"formula": "YSn", "space_group": "Cmcm", "share_of_atoms": 0.167, "formation_energy_eV_per_atom": -0.891, "structure_is_by_analogy": true}, {"formula": "YSi", "space_group": "Cmcm", "share_of_atoms": 0.083, "formation_energy_eV_per_atom": -0.925, "structure_is_from": "the Materials Project"}], "energy_above_that_mixture_meV_per_atom": 25}, "notes_on_the_results": {"notes": ["Through its 3 Te, each Y shares edges with 3 Y, and corners with 9 Y (Y–Te–Y 83 to 180°). That count leaves out Sn and Si.", "The formation energy is relative to hcp Y (ferromagnetic in r²SCAN+rVV10, unlike the real metal; the moments lower that metal by about 40 meV per Y atom), grey Sn, diamond Si and trigonal Te.", "No lower state came from starting with parallel spins."], "on_the_method": {"known_error": "On compounds with a large volume per atom in our tests, it missed measured formation enthalpies by 0.06 eV per atom and volumes by 1.7% on average. Its competing phases and elements may have used any of our builds. Put on one zero, their energies agreed within 0.13 meV per atom in nine of ten, but about one magnetic run in fifty ended in another state."}}, "run_times": {"relaxation_and_ground_state": ["The learned potential PET-MAD, first guess at the structure, which DFT may not use (12 atoms): 8 s on 4 vCPUs (AMD EPYC).", "r²SCAN+rVV10 single point (12 atoms, 36 k-points, spin-polarised): 22 s on 4 vCPUs (AMD EPYC).", "r²SCAN+rVV10 single point, 4 runs (12 atoms): from 7 s (96 k-points, light settings) to 19 s (288 k-points) on 16 vCPUs (AMD EPYC), summing to 49 s.", "r²SCAN+rVV10 relaxation (12 atoms, 135 k-points, 5 steps): 23 s on 16 vCPUs (AMD EPYC).", "r²SCAN+rVV10 single point with band energies (12 atoms, 135 k-points, bands at 204 k-points): 14 s on 16 vCPUs (AMD EPYC).", "r²SCAN+rVV10 single point with density of states (12 atoms, 80 k-points, 640-point k-mesh for the density of states): 19 s on 16 vCPUs (AMD EPYC).", "r²SCAN+rVV10+SOC single point with density of states (12 atoms, 80 k-points, 640-point k-mesh for the density of states): 62 s on 16 vCPUs (AMD EPYC).", "Together these used 47 vCPU-minutes."]}}